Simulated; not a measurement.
{"material": "amorphous Si₇₁Al₂₉ oxynitride with 40% N", "family": "silicate glasses and oxynitrides", "design": {"base": "Si", "second": "Al", "second_percent": 29, "third": null, "third_percent": 0, "fourth": null, "fourth_percent": 0, "nitrogen": 40}, "nominal_atomic_percent": {"Al": 11.39, "N": 24.29, "O": 36.43, "Si": 27.89}, "method": "One cell of this glass, which learned potentials quenched from the melt and DFT then relaxed. One cell's values scatter about the glass's. Springs kept the hot anions from pairing. So fast a quench leaves more disorder than a real glass has, and the composition may really crystallise or unmix. VASP then calculated the cells in r²SCAN+rVV10 at one k-point, without spin. A cell counts as relaxed if no force is over 0.15 eV/Å. A learned potential proposes how the ions follow a strain or a field, and directions in which it slides are pinned. That can leave one cell's modulus a fifth too high. The moduli are Voigt's averages, an upper bound. Neighbours are counted within 1.32 times the cation's usual distance to its three nearest anions, and their means are over the cations. The mean bond length averages each kind of bond's median. The formation energy is from the elements' crystals and molecules, whose runs had their own cutoff and k-meshes, with no correction. The electrons' responses are plain r²SCAN's. The spectrum is of independent electrons on a finer mesh, with the empty bands raised by HSE06's shift. Tauc's line is fitted where α is 30,000 to 200,000 per cm, and no gap is given where it ends well below the cells' lowest transitions. The index is at 633 nm, from ε∞ in a finite field, with that spectrum's dispersion.", "check_against_measurements": {"summary": "Against measurements on dense films and bulk glasses of oxides and oxynitrides, this method's mean error, and its root-mean-square error in a change, were: density 1% low and 5% (45 cases); Young's modulus 18% low and 21% (29 cases); index 1% high and 3% (34 cases); dielectric constant κ 3% low and 37% (76 cases); Tauc gap 13% low and 23% (31 cases, and 1 with no value). Over amorphous materials of all sorts, they were 1% high and 2% for 50 bond lengths, and 1% high and 13% for 53 coordination numbers. No formation energy or thermal conductivity was compared.", "properties": {"density": {"bar": "met", "least_change_taken_as_resolved": "12%"}, "Young's modulus": {"bar": "missed, with an error in a change of 21% (23% among films), against a bar of 11% and 64% for predicting no change", "least_change_taken_as_resolved": "26%"}, "refractive index": {"bar": "missed, with an error in a change of 4.1% among films, against a bar of 3.5% and 19% for predicting no change", "least_change_taken_as_resolved": "7%"}, "dielectric constant κ": {"bar": "missed, with an error in a change of 37% (45% among films), against a bar of 15% and 90% for predicting no change", "least_change_taken_as_resolved": "57%"}, "Tauc gap": {"bar": "missed, with an error in a change of 23%, against a bar of 9% and 39% for predicting no change", "least_change_taken_as_resolved": "26%"}, "mean bond length": {"bar": "missed, with an error in a change of 2.7% among films, against a bar of 2% and 22% for predicting no change", "least_change_taken_as_resolved": "4%"}, "mean coordination number": {"bar": "missed, with an error in a change of 13% (15% among films), against a bar of 10% and 69% for predicting no change", "least_change_taken_as_resolved": "17%"}}}, "atoms_in_the_cell": {"Al": 11, "N": 25, "O": 37, "Si": 29}, "density_g_per_cm3": 2.795, "youngs_modulus_gpa": 161.05, "mean_coordination": 4.1, "mean_bond_length_angstrom": 1.728, "formation_energy_ev_per_atom": -2.171, "static_dielectric_constant": 6.361, "refractive_index": 1.749, "tauc_gap_ev": 5.263, "bulk_modulus_gpa": 112.038, "shear_modulus_gpa": 63.887, "electronic_dielectric_constant": 2.998, "hse06_gap_between_levels_at_gamma_ev": 4.364, "failures": [], "structure_from_the_learned_potential": {"cubic_cell_side_angstrom": 10.696, "positions_angstrom": {"Al": [[7.271, 3.274, 10.562], [3.406, 3.983, 8.244], [1.912, 6.659, 4.14], [1.517, 0.118, 0.108], [9.993, 2.222, 4.227], [1.568, 3.462, 5.601], [8.46, 4.493, 2.66], [4.788, 6.158, 2.685], [2.827, 9.773, 3.072], [8.95, 10.29, 2.055], [8.021, 8.012, 7.994]], "N": [[5.568, 5.354, 5.596], [4.586, 9.871, 2.816], [7.154, 3.127, 1.749], [8.152, 4.876, 10.017], [2.27, 4.2, 0.908], [8.336, 6.311, 1.644], [3.661, 5.451, 9.338], [4.937, 4.247, 2.97], [1.751, 7.254, 8.276], [0.857, 1.78, 0.399], [6.542, 9.723, 4.89], [4.582, 2.745, 7.453], [4.245, 8.372, 9.376], [10.208, 3.826, 1.868], [10.301, 0.788, 5.537], [3.599, 6.027, 4.326], [6.026, 7.452, 3.09], [7.242, 0.229, 2.171], [9.066, 2.437, 10.454], [7.903, 5.579, 4.043], [9.503, 1.322, 2.489], [9.048, 7.526, 9.57], [7.434, 7.22, 6.368], [6.95, 2.096, 9.124], [9.48, 3.144, 8.117]], "O": [[6.51, 1.699, 4.102], [4.956, 1.558, 1.607], [6.718, 1.135, 6.695], [1.882, 8.118, 3.147], [4.951, 0.265, 8.406], [4.44, 8.294, 5.08], [0.286, 7.77, 0.9], [2.141, 1.746, 6.321], [2.515, 2.856, 9.203], [2.63, 9.833, 7.882], [4.021, 6.819, 7.131], [8.489, 3.017, 3.883], [9.272, 0.477, 8.201], [8.022, 4.544, 6.503], [8.388, 8.173, 3.97], [3.915, 6.315, 1.223], [6.502, 7.116, 10.522], [0.387, 4.315, 9.906], [1.183, 6.764, 5.674], [1.69, 9.949, 1.655], [1.148, 2.293, 4.165], [2.073, 4.63, 6.992], [10.174, 9.349, 2.921], [5.003, 3.914, 0.384], [0.258, 9.39, 7.111], [0.695, 9.406, 9.668], [4.502, 0.839, 5.421], [3.44, 3.366, 5.12], [6.807, 8.96, 8.738], [10.331, 5.568, 7.4], [5.722, 9.767, 0.339], [3.114, 0.082, 10.242], [1.135, 5.431, 3.225], [9.403, 9.841, 0.424], [8.595, 9.385, 6.571], [2.096, 10.458, 4.464], [10.49, 3.681, 5.606]], "Si": [[1.15, 6.096, 7.121], [7.686, 1.807, 2.867], [3.487, 7.008, 8.655], [5.635, 0.011, 1.686], [7.689, 6.95, 3.081], [9.532, 3.976, 9.628], [4.521, 6.76, 5.629], [4.485, 4.533, 4.53], [8.039, 6.466, 10.666], [6.144, 0.642, 5.254], [1.52, 3.183, 10.379], [9.544, 4.226, 6.844], [7.276, 5.658, 5.596], [1.248, 0.897, 5.113], [9.794, 10.498, 6.809], [3.796, 2.056, 6.159], [0.678, 8.702, 2.16], [10.067, 8.552, 10.437], [5.437, 8.854, 3.876], [1.344, 8.917, 8.179], [8.633, 1.824, 8.843], [5.801, 1.599, 8.002], [5.42, 3.127, 1.813], [7.735, 8.599, 5.387], [3.727, 5.028, 0.289], [5.883, 8.529, 9.977], [10.076, 2.228, 1.161], [0.989, 4.552, 1.944], [3.802, 10.03, 9.016]]}}, "structure_relaxed_by_dft": {"cubic_cell_side_angstrom": 10.685, "positions_angstrom": {"Al": [[7.264, 3.273, 10.546], [3.416, 3.982, 8.232], [1.891, 6.662, 4.146], [1.528, 0.12, 0.109], [9.986, 2.232, 4.229], [1.57, 3.458, 5.602], [8.455, 4.489, 2.654], [4.765, 6.165, 2.681], [2.828, 9.765, 3.077], [8.943, 10.281, 2.058], [8.02, 8.005, 7.99]], "N": [[5.56, 5.355, 5.585], [4.588, 9.881, 2.813], [7.15, 3.134, 1.743], [8.148, 4.871, 10.002], [2.261, 4.204, 0.906], [8.335, 6.306, 1.639], [3.666, 5.446, 9.326], [4.914, 4.248, 2.959], [1.742, 7.239, 8.282], [0.862, 1.778, 0.404], [6.542, 9.709, 4.891], [4.594, 2.75, 7.435], [4.242, 8.365, 9.371], [10.186, 3.833, 1.856], [10.288, 0.782, 5.536], [3.577, 6.011, 4.324], [6.018, 7.447, 3.082], [7.238, 0.234, 2.169], [9.056, 2.431, 10.442], [7.888, 5.574, 4.037], [9.491, 1.328, 2.491], [9.055, 7.511, 9.553], [7.444, 7.2, 6.372], [6.94, 2.086, 9.125], [9.476, 3.118, 8.099]], "O": [[6.508, 1.693, 4.101], [4.958, 1.568, 1.594], [6.724, 1.135, 6.69], [1.89, 8.118, 3.152], [4.947, 0.261, 8.377], [4.425, 8.29, 5.056], [0.298, 7.758, 0.907], [2.136, 1.743, 6.333], [2.528, 2.852, 9.19], [2.625, 9.82, 7.869], [4.014, 6.833, 7.123], [8.48, 3.02, 3.883], [9.272, 0.457, 8.209], [8.006, 4.515, 6.491], [8.382, 8.158, 3.968], [3.898, 6.323, 1.219], [6.504, 7.107, 10.508], [0.393, 4.304, 9.88], [1.159, 6.756, 5.679], [1.687, 9.952, 1.661], [1.148, 2.281, 4.164], [2.071, 4.626, 6.986], [10.168, 9.349, 2.932], [4.999, 3.922, 0.38], [0.249, 9.361, 7.108], [0.701, 9.403, 9.665], [4.497, 0.827, 5.419], [3.436, 3.356, 5.119], [6.803, 8.955, 8.725], [10.307, 5.551, 7.409], [5.714, 9.764, 0.332], [3.122, 0.092, 10.23], [1.106, 5.468, 3.197], [9.388, 9.819, 0.429], [8.579, 9.372, 6.573], [2.106, 10.44, 4.481], [10.482, 3.683, 5.589]], "Si": [[1.138, 6.086, 7.129], [7.685, 1.81, 2.86], [3.483, 7.002, 8.65], [5.631, 0.018, 1.681], [7.68, 6.942, 3.073], [9.526, 3.967, 9.605], [4.504, 6.756, 5.62], [4.48, 4.527, 4.526], [8.04, 6.456, 10.65], [6.14, 0.635, 5.253], [1.527, 3.172, 10.364], [9.529, 4.208, 6.836], [7.267, 5.644, 5.596], [1.246, 0.886, 5.121], [9.783, 10.478, 6.806], [3.793, 2.043, 6.159], [0.684, 8.701, 2.168], [10.064, 8.536, 10.429], [5.435, 8.853, 3.862], [1.342, 8.9, 8.173], [8.623, 1.808, 8.839], [5.798, 1.598, 7.996], [5.416, 3.135, 1.808], [7.727, 8.579, 5.388], [3.714, 5.031, 0.287], [5.876, 8.519, 9.966], [10.069, 2.226, 1.161], [0.972, 4.571, 1.927], [3.799, 10.022, 9.002]]}}, "run_times": ["melt and quench on the learned potential PET-MAD-S 1.6 (with VASP's single points, to correct its pressure), 6 runs (97 to 102 atoms): 5,363 to 13,672 s each on 4 vCPUs (AMD EPYC, Intel Xeon).", "r²SCAN+rVV10 relaxation in VASP, 6 runs (97 to 102 atoms): 176 to 433 s each on 16 vCPUs (AMD EPYC, Intel Xeon).", "r²SCAN response to a field in VASP, 4 runs (97 to 102 atoms): 531 to 743 s each on 16 vCPUs (AMD EPYC, Intel Xeon).", "r²SCAN+rVV10 force constants in VASP, 4 runs (97 to 102 atoms): 479 to 1,398 s each on 16 vCPUs (AMD EPYC, Intel Xeon).", "r²SCAN+rVV10 elastic constants in VASP, 6 runs (97 to 102 atoms): 586 to 1,318 s each on 16 vCPUs (AMD EPYC, Intel Xeon).", "HSE06 levels in VASP, 4 runs (97 to 102 atoms): 90 to 137 s each on 16 vCPUs (AMD EPYC, Intel Xeon).", "r²SCAN optical spectrum in VASP, 4 runs (97 to 102 atoms): 376 to 514 s each on 16 vCPUs (AMD EPYC)."]}